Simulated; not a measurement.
{"formula": "NdGaO3", "space_group": "Pnma", "property": "the optical frequencies, with the atoms that move in each", "method": {"name": "lattice dynamics at Γ, starting from the crystal as relaxed in AM05", "program": "VASP 6.6.1", "run_in": "AM05", "as_run": ["VASP calculated the vibrations at Γ from displacements in AM05, for the relaxed crystal."], "in_general": "The harmonic frequencies at the zone centre of the primitive cell are calculated in the ground state's own method and magnetic order, for a metal or an insulator. They leave out the longitudinal shift, anharmonicity and the rest of the zone, so they can't show that a crystal is stable. Against 15 or more crystals' measurements, r²SCAN's and HSE06's highest frequency was typically 2 or 3% off, more if soft. Our DFT code gives the force constants, or VASP the forces on displaced atoms, from which our own scripts take them. The scripts impose the crystal's symmetry and the acoustic sum rule, and find the modes.", "caveats": ["Our PAW files hold the 4f electrons of Nd in the core, as those of a trivalent ion, so its 4f moments and levels are left out unless a method treats that shell by name."]}, "notes": ["VASP calculated the vibrations at Γ from displacements in AM05, for the relaxed crystal."], "values": {"lowest_optical_vibration_at_Γ_in_cm⁻¹": 92, "highest_vibration_at_Γ_without_the_longitudinal_shift_in_cm⁻¹": 663}, "structure": {"cell": {"a": 5.544, "b": 7.711, "c": 5.408}, "sites": [["Nd", "4c", 0.0514, 0.25, 0.4868], ["Ga", "4a", 0, 0, 0], ["O", "4c", 0.4792, 0.25, 0.5855], ["O", "8d", 0.2077, 0.5458, 0.7088]], "relaxed_in": "AM05", "starting_structure": "a measured one from the Crystallography Open Database"}, "notes_on_the_results": {"notes": ["Optical vibrations at Γ in cm⁻¹, each with the element that has the largest share of its kinetic energy: 92 (86% Nd), 100 (93% Nd), 110 (98% Nd), 115 (76% Nd), 117 (75% Nd), 142 (98% Nd), 146 (91% Nd), 156 (99% Nd), 157 (82% Ga), 162 (74% Ga), 164 (90% Nd), 171 (42% Nd), 175 (40% Ga), 178 (51% Ga), 185 (95% Ga), 213 (98% O), 233 (87% O), 234 (68% Ga), 244 (70% Ga), 248 (99% O), 252 (61% O), 259 (57% Ga), 271 (59% O), 281 (48% O), 283 (77% Ga), 284 (49% O), 287 (69% Ga), 295 (100% O), 300 (72% Ga), 315 (68% O), 320 (98% O), 338 (81% O), 341 (86% O), 342 (96% O), 347 (97% O), 354 (98% O), 357 (90% O), 376 (86% O), 382 (100% O), 383 (99% O), 387 (100% O), 420 (89% O), 444 (99% O), 450 (100% O), 457 (97% O), 459 (100% O), 507 (100% O), 516 (89% O), 526 (96% O), 528 (97% O), 543 (96% O), 549 (97% O), 558 (97% O), 573 (98% O), 601 (97% O), 638 (100% O), 663 (100% O). In a polar crystal these are the transverse frequencies.", "Each element's frequency in cm⁻¹, if one of its atoms moved in every primitive cell, all in step, with the other atoms held, as a root mean square over sites and directions: Nd 150, Ga 246 and O 419. The root mean square of all the frequencies at Γ, with the three acoustic ones as zero, is 350 cm⁻¹."]}, "run_times": {"this_calculation": ["VASP, AM05 forces in one displaced cell for Γ phonons, 20 runs (20 atoms, 36 k-points): 61 s to 2.8 min each on 16 vCPUs, summing to 35 min."]}}